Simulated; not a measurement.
{"series": "Knocking atoms off AlN(10-10), with one NH₂ on each top Al and one H on each top N, along the normal", "what_changes": "the kicked atoms", "about": "These values are gathered from the members' own records, and the series may have further members that aren't given here. A pair of members is compared in the methods that have both. The methods disagree on it if two put it in opposite orders, each by more than any stated margin, and it's otherwise too close to tell if one is within that margin. Signs are counted likewise. A percentage is null where the mean size is within the margin. Agreement between methods doesn't show that they're right.", "quantities": [{"quantity": "the least kick that takes it off, in eV", "methods_and_checks": ["Molecular dynamics in r²SCAN in VASP, on few k-points, with each threshold found to within 3%. Where surfaces are compared, each has one site, chosen for its few bonds to the host, and beside a foreign atom if any is. It needn't be the easiest site. A group's atoms all get the same velocity, and the threshold for a recoil of just one of them could be quite different. A sample was searched again in other functionals. Three thresholds in r²SCAN were checked against electron-beam damage. A threshold's largest part is the energy to free an atom, which was checked by 24 elements' cohesive energies, without zero-point or spin–orbit terms. In r²SCAN those are a mean of 0.36 eV (6%) off, and the differences between elements 0.51 eV (25%), of which 94% have the right sign. The three thresholds meet the marks that were set beforehand, and those differences miss theirs, of 20%. Neither check has a surface of this sort, so it's unchecked."], "members": [{"member": "Al(NH₂) from atom 84, with 3 bonds to N", "note": "Its own record lists doubts.", "r²SCAN": 16.8}, {"member": "H from atom 98, with 1 bond to N", "r²SCAN": 5.37}, {"member": "NH from atom 90, with 3 bonds to Al", "r²SCAN": 11.1}, {"member": "NH₂ from atom 96, with 1 bond to Al", "r²SCAN": 5.24}]}, {"quantity": "the frozen removal energy, in eV", "methods_and_checks": ["In VASP, on few k-points. The energy to take the kicked atoms far away with every atom frozen, theirs and the slab's, as single points on the r²SCAN structure. The slab and the free atoms are each neutral, and each the lowest that a few starting spins led to. The other methods start from r²SCAN's electronic states, and only rVV10 has long-range dispersion. Nothing relaxes, so it's more than a desorption energy. It can't be measured."], "members": [{"member": "Al(NH₂) from atom 84, with 3 bonds to N", "note": "Its own record lists doubts.", "r²SCAN": 9.64, "r²SCAN+rVV10": 9.95, "PBEsol": 9.54, "RPBE": 8.1, "HSE06": 9.59}, {"member": "H from atom 98, with 1 bond to N", "r²SCAN": 4.99, "r²SCAN+rVV10": 5.01, "PBEsol": 5.29, "RPBE": 4.88, "HSE06": 5.03}, {"member": "NH from atom 90, with 3 bonds to Al", "r²SCAN": 7.9, "r²SCAN+rVV10": 8.02, "PBEsol": 8.04, "RPBE": 7.03, "HSE06": 7.7}, {"member": "NH₂ from atom 96, with 1 bond to Al", "r²SCAN": 4.67, "r²SCAN+rVV10": 4.79, "PBEsol": 4.96, "RPBE": 4.23, "HSE06": 4.65}], "agreement": {"margin": 0.1, "all methods": {"on_each_member's_sign": {"agree": 4, "disagree": 0}, "on_each_pair's_order": {"agree": 6, "disagree": 0}}, "r²SCAN+rVV10 against r²SCAN": {"on_each_member's_sign": {"agree": 4, "disagree": 0}, "on_each_pair's_order": {"agree": 6, "disagree": 0}, "mean_difference": 0.142, "mean_absolute_difference_as_percent_of_the_mean_size": 2.1, "mean_absolute_difference_in_changes_between_members_as_percent_of_their_mean_size": 4.9}, "PBEsol against r²SCAN": {"on_each_member's_sign": {"agree": 4, "disagree": 0}, "on_each_pair's_order": {"agree": 6, "disagree": 0}, "mean_difference": 0.157, "mean_absolute_difference_as_percent_of_the_mean_size": 3.1, "mean_absolute_difference_in_changes_between_members_as_percent_of_their_mean_size": 7.6}, "RPBE against r²SCAN": {"on_each_member's_sign": {"agree": 4, "disagree": 0}, "on_each_pair's_order": {"agree": 6, "disagree": 0}, "mean_difference": -0.74, "mean_absolute_difference_as_percent_of_the_mean_size": 10.9, "mean_absolute_difference_in_changes_between_members_as_percent_of_their_mean_size": 26.5}, "HSE06 against r²SCAN": {"on_each_member's_sign": {"agree": 4, "disagree": 0}, "on_each_pair's_order": {"agree": 6, "disagree": 0}, "mean_difference": -0.0575, "mean_absolute_difference_as_percent_of_the_mean_size": 1.1, "mean_absolute_difference_in_changes_between_members_as_percent_of_their_mean_size": 4.2}}}]}